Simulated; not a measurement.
{"property": "XPS core-level shifts at a defect", "host": "β-Ga₂O₃", "formula": "Ga2O3", "space_group": "C2/m", "defect": "an interstitial H next to an interstitial O", "symbol": "H_i–O_i(-1)", "charge": -1, "series": ["Core-level shifts of the host's atoms around an interstitial guest next to an interstitial O in β-Ga₂O₃"], "method": "Every value is calculated by DFT, and not measured, in the plane-wave PAW program VASP 6.6.1. The cell has 170 sites, on a lattice from r²SCAN in our DFT code, with one mean-value k-point, a cutoff of 410 eV, a finer grid for the density than usual and the PAW files Ga_d_GW, H and O. The start is the lowest state of this charge in an earlier search of many sites, shapes and spins, in r²SCAN and HSE06. Its relaxation is in the meta-GGA r²SCAN, as a closed shell. That state's bonds, charges and core levels are used to choose at most three atoms, within 5.5 Å of the defect. On that structure, r²SCAN, the screened hybrid HSE06 and the GGA PBEsol give each one's binding energy as the difference of two total energies (ΔSCF), without and with a whole core hole. Its electron leaves the cell, the valence electrons relax, and the atoms and the other core electrons are held. The hole has no spin, and there is no spin–orbit coupling. Such an energy holds a constant of the PAW file, so only its shift is given, from a reference in the same supercell. Our own code aligns each cell with the perfect one by its far atoms' core levels, and takes out the potential of a charged defect's images, as Kumagai and Oba's point charges (Phys. Rev. B 89, 195205) in the crystal's calculated static permittivity. Bader charges are from critic2, with the smooth valence density summed in the whole density's basins, so they can differ from all-electron ones. The warm-ups start from neutral atoms' density, which in a charged cell draws a harmless warning from VASP's mixer (BRMIX).", "definitions": "A positive shift is to a higher binding energy. It's that between two peaks of one sample, with one Fermi level, in the limit of few defects. A defect that moves the Fermi level also moves all the peaks together, which isn't counted. A charged defect's own potential is counted, with no screening by free carriers or by a nearby defect of the other sign. The initial-state part is from the Kohn–Sham core level in the ground state, and the screening part is the rest, which is negative where the electrons screen the hole better than at the reference. The final state is the one that an SCF with a closed shell reached, and there are no satellites, widths or intensities. Few atoms lie beside a dilute defect, so a shift doesn't show that its peak could be seen. A small v is a vacancy.", "lab_check": "This method missed its lab check, whose mark was a mean miss of 25%. On 36 shifts of a host's atom with one or two known bonds changed, r²SCAN's mean miss was 0.63 eV, or 56% of the measured shifts' mean size (59% in HSE06 and 52% in PBEsol). Of the 34 that were measured at 0.3 eV or more, it gave 33 the right sign and 1 almost no shift, but it gave the smaller shift of Si–H in silicon the wrong sign. All are lines of O, C, Si, Ge or As, so no metal's line was checked, and none was measured at a lone defect in a bulk crystal. They are of the same bond at a surface, at an interface or in a film, where its strain, screening and charge differ. Our shift was too large in 13 of the 14 where our defect was charged (mostly O–H), and too small in 15 of the 22 where it was neutral. On 6 shifts between two forms of a guest, mostly in heavily doped or implanted samples, r²SCAN's mean miss was 2.55 eV (89%), with every sign right. Most of that miss is from two shifts in SiO₂ between forms of opposite charge, which it made about 2.5 times too large.", "known_error": "In our tests in r²SCAN, a cell about twice as large moved 35 shifts at 16 charged defects by a mean 0.02 eV (1.5% of their mean size) and at most 0.08, and 12 shifts at 6 neutral ones by a mean 0.04 eV (6%) and at most 0.15, at a deep defect in silicon. A cutoff of 600 eV with harder PAW files for the light elements moved 20 shifts by a mean 0.01 eV (0.7%). Like atoms' core levels in the perfect cells differ by up to 0.04 eV, and mostly by under 0.01, so a shift of under 0.1 eV means little. Searching 61 defects again, with three times the random moves, found a lower state at 7 of their 183 stable charges (4%).", "notes": ["H has no core level."], "lines": [{"line": "O 1s", "atom": "O2", "which": "an O that is bonded to H, and is part of the defect itself, on no site of O's own or sharing one", "neighbours_in_r²SCAN": "1 H at 0.99 Å, 3 Ga at 1.90 to 2.14 Å and 4 O at 2.29 to 2.39 Å", "Bader_charge_in_r²SCAN_e": -1.37, "against": "the mean line of O's sites in the perfect crystal", "shift_eV": {"r²SCAN": -0.85, "HSE06": -0.87, "PBEsol": -0.83}, "agreement_between_methods": "The three methods agree on the sign. They span 0.04 eV, or 5% of their mean size.", "parts_in_r²SCAN_eV": {"initial_state": -1.42, "screening": 0.57}, "alignment_and_images_included_in_r²SCAN_eV": -0.23, "reference_sites_in_r²SCAN": [{"share": 0.33, "neighbours": "4 Ga at 1.87 to 2.08 Å", "Bader_charge_e": -1.31, "shift_from_the_mean_eV": 0.1}, {"share": 0.33, "neighbours": "3 Ga at 1.84 to 1.94 Å", "Bader_charge_e": -1.3, "shift_from_the_mean_eV": 0.12}, {"share": 0.33, "neighbours": "3 Ga at 1.84 to 1.94 Å", "Bader_charge_e": -1.3, "shift_from_the_mean_eV": -0.22}]}, {"line": "Ga 2p", "atom": "Ga4", "which": "the Ga whose bonds the defect changes most, or one of several such, which is on or near a site of its own, 1.9 Å from the nearest part of the defect", "neighbours_in_r²SCAN": "5 O at 1.88 to 1.94 Å", "Bader_charge_in_r²SCAN_e": 1.96, "against": "the line of Ga on the same kind of site in the perfect crystal", "shift_eV": {"r²SCAN": -0.82, "HSE06": -0.83, "PBEsol": -0.81}, "shift_from_the_mean_line_of_all_its_sites_eV": {"r²SCAN": -0.78, "HSE06": -0.79, "PBEsol": -0.74}, "agreement_between_methods": "The three methods agree on the sign. They span 0.02 eV, or 2% of their mean size.", "parts_in_r²SCAN_eV": {"initial_state": -0.86, "screening": 0.04}, "alignment_and_images_included_in_r²SCAN_eV": -0.22, "reference_sites_in_r²SCAN": [{"is_this_atom's": true, "share": 0.5, "neighbours": "4 O at 1.84 to 1.87 Å", "Bader_charge_e": 1.91, "shift_from_the_mean_eV": 0.04}, {"share": 0.5, "neighbours": "6 O at 1.94 to 2.08 Å", "Bader_charge_e": 2.0, "shift_from_the_mean_eV": -0.04}]}], "structure_in_r²SCAN": {"shape": "One H lies between the sites, with 1 O at 0.99 Å. One O lies between the sites, with 1 H at 0.99 Å, 3 Ga at 1.90 to 2.14 Å and 4 O at 2.29 to 2.39 Å. Those two atoms are 0.99 Å apart.", "largest_force_eV_per_Å": 0.03, "triplet_above_the_closed_shell_at_this_structure_and_k_point_eV": 3.39, "nearest_and_most_shifted_atoms": {"columns": "atom, x, y and z (Å from the defect's middle), Bader charge (e), and initial-state shift (eV; Ga 2p and O 1s) from its own site in the perfect crystal, or for one of the defect's own atoms from its reference", "rows": ["H1 -0.494 0.000 0.048 +0.67 –", "O2 0.494 0.001 -0.047 -1.37 -1.42", "O3 -1.838 0.002 0.093 -1.31 -0.04", "Ga4 1.506 1.466 0.611 +1.96 -0.86", "Ga5 1.510 -1.466 0.615 +1.96 -0.85", "Ga6 1.319 0.003 -2.025 +1.99 -0.28", "O7 1.331 -1.762 -1.239 -1.30 -1.19", "O8 1.326 1.768 -1.242 -1.30 -1.19", "Ga9 -1.950 0.004 -1.771 +1.90 +0.04", "O10 2.641 0.001 1.011 -1.30 -0.99", "Ga11 -1.799 1.568 1.309 +1.99 -0.06", "Ga12 -1.808 -1.566 1.309 +1.99 -0.06", "O13 0.130 -1.565 1.970 -1.31 -0.50", "O14 0.136 1.567 1.974 -1.31 -0.49", "O15 -0.457 0.004 -2.897 -1.30 -0.08", "O16 -1.908 0.003 2.656 -1.31 -0.14", "O17 1.557 -1.587 -3.783 -1.30 -0.72", "O18 1.561 1.597 -3.788 -1.30 -0.73"]}, "primitive_cell_Å": ["0.0000 3.0398 0.0000", "-1.3888 0.0000 5.6410", "6.1283 -1.5199 0.0022"], "supercell_matrix": [[-2, -2, -1], [-4, 1, 0], [1, -1, -2]], "nearest_image_Å": 12.6}, "run_times": ["r²SCAN relaxation in VASP, with core levels and a triplet's single point (172 atoms): 2,590 s on 16 vCPUs (AMD EPYC).", "r²SCAN relaxation of the perfect cell in VASP, with core levels (170 atoms): 1,010 s on 16 vCPUs (AMD EPYC).", "r²SCAN single point in VASP, and its Bader charges in critic2, 2 runs (170 to 172 atoms): 614 to 732 s each on 16 vCPUs (AMD EPYC).", "r²SCAN single points without a core hole and with each, in VASP, from a semilocal warm-up, 3 runs (170 to 172 atoms): 1,488 to 2,180 s each on 16 vCPUs (AMD EPYC, Intel Xeon).", "HSE06 single point without a core hole, in VASP, from a semilocal warm-up, 2 runs (170 to 172 atoms): 2,408 to 2,571 s each on 16 vCPUs (AMD EPYC, Intel Xeon).", "HSE06 single point with a core hole, in VASP, from a semilocal warm-up, 7 runs (170 to 172 atoms): 2,048 to 2,873 s each on 16 vCPUs (AMD EPYC, Intel Xeon).", "PBEsol single points without a core hole and with each, in VASP, from a semilocal warm-up, 3 runs (170 to 172 atoms): 679 to 1,062 s each on 16 vCPUs (AMD EPYC).", "PBEsol single point without a core hole, in VASP, from a semilocal warm-up (170 atoms): 371 s on 16 vCPUs (AMD EPYC)."]}